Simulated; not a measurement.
{"material": "RuB₂ on GaN(000-1)", "family": "contacts to nitride semiconductors", "design": {"semiconductor": "GaN", "face": "(000-1)", "contact": "RuB2"}, "name": "RuB₂ on GaN(000-1)", "semiconductor": "GaN", "semiconductor_face": "(000-1)", "contact": "RuB2", "contact_structure": "relaxed from COD 1510818", "contact_space_group": "Pmmn", "spin": "none, so any magnetic order is left out", "terminating_element": null, "segregated_element": null, "method": "Periodic cells of alternating semiconductor and contact, each with two interfaces and its own orientation of the contact, which takes the strain. The learned potential PET-MAD chose each cell's endings and arrangement. Our DFT code then relaxed all but the semiconductor's middle in r²SCAN (PAW, 480 eV). A barrier joins r²SCAN's Fermi level to the bulk's HSE06 band edges through the electrostatic potential in that middle, with spin–orbit coupling in the valence edge. It is the named face's, and the interface energy is the mean of that face's and the opposite one's. The interface energy is against the bulk semiconductor and the strained contact, whose strain energy is the learned potential's, at the chemical potentials given, which are in the middle of any range that is left free, and against the pure element for any added atoms. That with no reservoir has each cell at the potentials that favour it least, of those that the two crystals allow. A relaxation has settled once its forces are under 0.12 eV/Å and the next step promises under 0.03 eV, or once they are under 0.35 eV/Å and two steps have gained under 0.03 eV.", "check_against_measurements": {"summary": "This method failed its comparison with measurements on such contacts. Against published electron barriers of 13 contacts on GaN and AlN, it was 1.16 eV off (root mean square), though studies of n-type and p-type layers differ by more than that among themselves. Within one study, the difference between two contacts was 1.00 eV off, which is worse than the 0.42 eV of predicting none. AlGaN₂, BN, most compounds and interface energies are unchecked. That comparison came before the search was made to favour stoichiometric faces, and a rerun of most of its cases was still worse than predicting none. The calculated gaps of GaN and AlN are 3.15 and 5.61 eV, against a measured 3.43 (Liu et al., MRS Proceedings) and 6.02 (Physical Review B 82, 075208, 2010). So these values are this method's, and aren't known to be a real contact's.", "properties": {}}, "notes": ["on this polar face the barrier is rough, as the potential's slope in the semiconductor's middle is followed in a straight line to the face", "every interface is clean and at 0 K; the search lets the outer 3 to 4 Å of each crystal mix, which for a reactive metal can take up most or all of the contact, as that may be only 11 Å thick", "the search is short and can miss the lowest arrangement, and the barriers have no image lowering or band bending", "the k-mesh is shifted to leave out the zone's centre, so states at a band's very edge aren't sampled; a negative barrier means that the Fermi level lies in the band, and its size is rough", "VASP supplied the band edges' small steps from the k-mesh to the true extrema, and the spin–orbit shift", "in choosing the cells, any more or less N than a stoichiometric face has was priced at whichever end of the semiconductor's range of chemical potentials favours it least", "the search could add or remove outer atoms, so the element that meets the contact needn't be the one that usually ends this face"], "caution": "Some of these results are doubtful; see the notes after them.", "electron_barrier_eV": 0.29, "hole_barrier_eV": 2.86, "hse06_band_gap_eV": 3.15, "interface_energy_J_per_m2": 2.11, "interface_energy_with_no_reservoir_J_per_m2": 2.43, "values_are": "means over the cells", "cells_without_a_result": 0, "barrier_standard_error_eV": 0.19, "barrier_standard_error_is": "from the 0.27 eV by which such a contact's cells usually scatter", "chemical_potentials_against_the_elements_eV": {"Ga": -0.65, "N": -0.65, "Ru": -0.47, "B": -0.23}, "cells": [{"contact_face": "(010)", "contact_strains_percent": [-1.3, -3.7], "area_angstrom2": 44.0, "formula": "B51Ga45N46Ru24", "electron_barrier_eV": 0.4, "hole_barrier_eV": 2.75, "interface_energy_J_per_m2": 2.01, "rough_electron_barrier_at_the_opposite_face_eV": 1.73, "k_mesh": [6, 4, 1], "largest_force_eV_per_angstrom": 0.103, "relaxation_settled": true, "thickest_mixed_layer_angstrom": 0.0, "contact_atoms": 75, "contact_atoms_over_3.6_angstrom_from_the_semiconductors": 48, "structure_from_the_learned_potential": {"lattice_angstrom": [[4.783, 2.761, 0.0], [-6.377, 5.523, 0.0], [-1.487, 1.054, 38.795]], "species": ["Ru", "Ru", "Ru", "Ru", "B", "B", "B", "B", "B", "B", "B", "B", "Ru", "Ru", "Ru", "Ru", "B", "N", "B", "Ga", "N", "Ga", "Ga", "Ga", "Ga", "N", "N", "N", "N", "Ga", "Ga", "Ga", "Ga", "Ga", "N", "N", "N", "N", "N", "Ga", "Ga", "Ga", "Ga", "Ga", "N", "N", "N", "N", "N", "Ga", "Ga", "Ga", "Ga", "Ga", "N", "N", "N", "N", "N", "Ga", "Ga", "Ga", "Ga", "Ga", "N", "N", "N", "N", "N", "Ga", "Ga", "Ga", "Ga", "Ga", "N", "N", "N", "N", "N", "Ga", "Ga", "Ga", "Ga", "Ga", "N", "N", "N", "N", "N", "Ga", "Ga", "Ga", "Ga", "Ga", "N", "N", "N", "N", "N", "Ga", "Ga", "Ga", "Ga", "Ga", "N", "N", "N", "N", "N", "B", "B", "B", "B", "B", "B", "B", "B", "B", "Ru", "Ru", "Ru", "Ru", "B", "B", "B", "B", "B", "B", "B", "B", "Ru", "Ru", "Ru", "Ru", "B", "B", "B", "B", "B", "B", "B", "B", "Ru", "Ru", "Ru", "Ru", "B", "B", "B", "B", "B", "B", "B", "B", "Ru", "Ru", "Ru", "Ru", "B", "B", "B", "B", "B", "B", "B", "B"], "cartesian_positions_angstrom": [[-3.907, 3.738, -15.626], [0.457, 1.67, -15.613], [2.85, 3.047, -15.603], [-1.531, 5.105, -15.573], [-4.894, 5.454, -14.73], [-2.505, 6.783, -14.621], [1.894, 4.726, -14.625], [-0.522, 3.323, -14.588], [-0.74, 6.514, -14.174], [1.205, 3.121, -14.156], [-3.2, 5.196, -14.047], [-1.135, 1.666, -14.028], [2.154, 1.464, -13.443], [4.659, 2.693, -13.352], [0.243, 4.882, -13.331], [-2.081, 3.304, -13.225], [-4.812, 4.241, -12.608], [-3.495, 4.978, -12.569], [-1.397, 1.407, -12.272], [1.461, 2.657, -11.103], [3.198, 3.75, -10.86], [-1.49, 8.15, -10.88], [0.025, 5.51, -10.814], [-3.203, 5.522, -10.696], [-1.621, 2.989, -10.734], [1.568, 0.929, -10.1], [0.068, 3.663, -10.099], [-1.615, 6.396, -10.055], [-3.225, 3.697, -9.992], [1.598, 0.924, -8.167], [0.03, 3.688, -8.16], [-1.603, 6.414, -8.124], [-3.214, 3.685, -8.082], [3.194, 3.683, -7.804], [-1.578, 2.775, -7.488], [-6.363, 5.513, -7.495], [1.595, 2.752, -7.481], [-3.207, 5.528, -7.466], [-0.012, 5.504, -7.464], [-3.19, 5.528, -5.514], [-1.593, 2.785, -5.485], [-0.001, 5.518, -5.512], [0.02, -0.018, -5.489], [1.578, 2.749, -5.484], [-4.784, 6.44, -4.878], [-3.193, 3.685, -4.886], [-1.594, 6.436, -4.881], [3.191, 3.68, -4.91], [0.002, 3.682, -4.877], [-4.783, 6.443, -2.917], [-3.188, 3.682, -2.917], [-1.594, 6.443, -2.917], [3.188, 3.682, -2.917], [0.0, 3.682, -2.917], [-3.188, 5.522, -2.277], [-1.594, 2.761, -2.277], [0.0, 5.522, -2.277], [0.0, 0.0, -2.277], [1.594, 2.761, -2.277], [-3.188, 5.522, -0.32], [-1.594, 2.761, -0.32], [0.0, 5.522, -0.32], [0.0, 0.0, -0.32], [1.594, 2.761, -0.32], [-4.783, 6.443, 0.32], [-3.188, 3.682, 0.32], [-1.594, 6.443, 0.32], [3.188, 3.682, 0.32], [0.0, 3.682, 0.32], [-4.783, 6.443, 2.277], [-3.188, 3.682, 2.277], [-1.594, 6.443, 2.277], [3.188, 3.682, 2.277], [0.0, 3.682, 2.277], [-3.188, 5.522, 2.917], [-1.594, 2.761, 2.917], [0.0, 5.522, 2.917], [0.0, 0.0, 2.917], [1.594, 2.761, 2.917], [-3.193, 5.53, 4.86], [-1.593, 2.757, 4.861], [0.002, 5.527, 4.857], [-0.001, 0.011, 4.862], [1.601, 2.76, 4.86], [-4.787, 6.447, 5.534], [-3.184, 3.687, 5.503], [-1.596, 6.451, 5.498], [3.186, 3.68, 5.536], [0.005, 3.68, 5.497], [0.011, 3.675, 7.424], [-1.599, 6.46, 7.426], [-3.175, 3.695, 7.434], [1.58, 0.93, 7.48], [3.183, 3.67, 7.485], [-0.001, 5.525, 8.041], [-1.58, 2.769, 8.094], [-3.182, 5.537, 8.098], [-1.598, 8.271, 8.158], [1.572, 2.769, 8.167], [0.008, 5.528, 9.945], [-1.542, 2.789, 10.021], [-3.155, 5.56, 10.027], [-1.578, 8.254, 10.12], [1.56, 2.784, 10.138], [-3.187, 3.676, 10.572], [3.174, 3.73, 10.676], [-4.75, 6.408, 10.713], [-1.554, 6.397, 10.757], [-0.031, 3.759, 10.785], [-3.19, 3.69, 12.033], [3.231, 3.659, 12.168], [-1.332, 6.006, 12.206], [1.594, 0.972, 12.234], [-0.275, 4.168, 12.239], [-1.977, 4.467, 12.899], [0.322, 5.792, 12.912], [-0.005, 1.004, 12.961], [2.386, 2.365, 12.961], [-1.021, 2.729, 13.844], [1.366, 4.106, 13.844], [-3.006, 6.172, 13.854], [-5.398, 4.791, 13.852], [-1.991, 4.415, 14.679], [0.383, 5.786, 14.682], [2.379, 2.338, 14.701], [0.006, 0.968, 14.701], [-2.238, 7.598, 15.201], [-2.646, 2.772, 15.2], [-0.26, 4.161, 15.236], [-4.645, 6.244, 15.246], [3.161, 3.766, 16.156], [-3.62, 4.455, 16.147], [0.766, 2.392, 16.174], [-1.229, 5.836, 16.169], [-2.245, 7.606, 17.059], [-2.648, 2.773, 17.051], [-4.637, 6.226, 17.069], [-0.257, 4.155, 17.07], [-0.007, 0.968, 17.596], [-2.01, 4.414, 17.593], [2.385, 2.349, 17.595], [0.395, 5.803, 17.593], [-5.414, 4.807, 18.504], [-1.034, 2.733, 18.503], [-3.021, 6.187, 18.503], [1.358, 4.115, 18.502], [-0.01, 0.963, 19.418], [-2.006, 4.413, 19.415], [2.385, 2.347, 19.416], [0.386, 5.796, 19.416], [-2.247, 7.6, 19.945], [-2.648, 2.769, 19.945], [-4.636, 6.224, 19.942], [-0.259, 4.151, 19.944], [3.161, 3.756, 20.864], [-3.621, 4.45, 20.849], [0.772, 2.382, 20.852], [-1.232, 5.828, 20.865], [-2.248, 7.586, 21.771], [-2.648, 2.773, 21.762], [-4.624, 6.223, 21.765], [-0.263, 4.148, 21.764], [0.005, 0.951, 22.274], [-2.015, 4.403, 22.317], [2.389, 2.325, 22.316], [0.404, 5.787, 22.304]]}, "structure_relaxed_in_r2scan": {"lattice_angstrom": [[4.783, 2.761, 0.0], [-6.377, 5.523, 0.0], [-1.454, 0.924, 38.76]], "species": ["Ru", "Ru", "Ru", "Ru", "B", "B", "B", "B", "B", "B", "B", "B", "Ru", "Ru", "Ru", "Ru", "B", "N", "B", "Ga", "N", "Ga", "Ga", "Ga", "Ga", "N", "N", "N", "N", "Ga", "Ga", "Ga", "Ga", "Ga", "N", "N", "N", "N", "N", "Ga", "Ga", "Ga", "Ga", "Ga", "N", "N", "N", "N", "N", "Ga", "Ga", "Ga", "Ga", "Ga", "N", "N", "N", "N", "N", "Ga", "Ga", "Ga", "Ga", "Ga", "N", "N", "N", "N", "N", "Ga", "Ga", "Ga", "Ga", "Ga", "N", "N", "N", "N", "N", "Ga", "Ga", "Ga", "Ga", "Ga", "N", "N", "N", "N", "N", "Ga", "Ga", "Ga", "Ga", "Ga", "N", "N", "N", "N", "N", "Ga", "Ga", "Ga", "Ga", "Ga", "N", "N", "N", "N", "N", "B", "B", "B", "B", "B", "B", "B", "B", "B", "Ru", "Ru", "Ru", "Ru", "B", "B", "B", "B", "B", "B", "B", "B", "Ru", "Ru", "Ru", "Ru", "B", "B", "B", "B", "B", "B", "B", "B", "Ru", "Ru", "Ru", "Ru", "B", "B", "B", "B", "B", "B", "B", "B", "Ru", "Ru", "Ru", "Ru", "B", "B", "B", "B", "B", "B", "B", "B"], "cartesian_positions_angstrom": [[-3.99, 3.923, -15.587], [0.427, 1.856, -15.596], [2.804, 3.213, -15.577], [-1.593, 5.295, -15.49], [-4.943, 5.641, -14.67], [-2.566, 6.975, -14.585], [1.841, 4.925, -14.66], [-0.578, 3.52, -14.594], [-0.808, 6.718, -14.103], [1.133, 3.304, -14.182], [-3.265, 5.371, -13.962], [-1.113, 1.898, -14.07], [2.142, 1.698, -13.33], [4.578, 2.9, -13.306], [0.198, 5.051, -13.33], [-2.17, 3.467, -13.243], [-4.874, 4.418, -12.554], [-3.567, 5.132, -12.483], [-2.34, 1.119, -13.025], [1.673, 2.691, -10.804], [3.228, 3.661, -10.078], [-1.558, 8.228, -10.75], [0.025, 5.488, -10.756], [-3.161, 5.468, -10.585], [-1.586, 2.75, -10.773], [1.617, 0.882, -10.023], [0.056, 3.624, -10.12], [-1.574, 6.39, -10.029], [-3.17, 3.625, -9.996], [1.606, 0.9, -8.088], [0.028, 3.645, -8.147], [-1.573, 6.411, -8.084], [-3.168, 3.637, -8.074], [3.211, 3.658, -8.128], [-1.558, 2.731, -7.458], [-6.364, 5.494, -7.452], [1.617, 2.744, -7.461], [-3.175, 5.492, -7.445], [0.015, 5.477, -7.452], [-3.18, 5.506, -5.504], [-1.576, 2.744, -5.514], [0.01, 5.498, -5.509], [0.008, -0.015, -5.509], [1.606, 2.75, -5.516], [-4.775, 6.432, -4.863], [-3.177, 3.663, -4.864], [-1.583, 6.427, -4.861], [3.198, 3.667, -4.861], [0.012, 3.664, -4.858], [-4.783, 6.443, -2.917], [-3.188, 3.682, -2.917], [-1.594, 6.443, -2.917], [3.188, 3.682, -2.917], [0.0, 3.682, -2.917], [-3.188, 5.522, -2.277], [-1.594, 2.761, -2.277], [0.0, 5.522, -2.277], [0.0, 0.0, -2.277], [1.594, 2.761, -2.277], [-3.188, 5.522, -0.32], [-1.594, 2.761, -0.32], [0.0, 5.522, -0.32], [0.0, 0.0, -0.32], [1.594, 2.761, -0.32], [-4.783, 6.443, 0.32], [-3.188, 3.682, 0.32], [-1.594, 6.443, 0.32], [3.188, 3.682, 0.32], [0.0, 3.682, 0.32], [-4.783, 6.443, 2.277], [-3.188, 3.682, 2.277], [-1.594, 6.443, 2.277], [3.188, 3.682, 2.277], [0.0, 3.682, 2.277], [-3.188, 5.522, 2.917], [-1.594, 2.761, 2.917], [0.0, 5.522, 2.917], [0.0, 0.0, 2.917], [1.594, 2.761, 2.917], [-3.188, 5.522, 4.866], [-1.587, 2.748, 4.866], [0.007, 5.519, 4.862], [0.004, 0.002, 4.868], [1.606, 2.751, 4.866], [-4.782, 6.439, 5.531], [-3.177, 3.679, 5.497], [-1.59, 6.443, 5.495], [3.192, 3.67, 5.534], [0.011, 3.672, 5.491], [0.025, 3.66, 7.428], [-1.588, 6.446, 7.435], [-3.162, 3.681, 7.438], [1.59, 0.916, 7.492], [3.194, 3.653, 7.498], [0.013, 5.511, 8.027], [-1.566, 2.754, 8.078], [-3.17, 5.521, 8.088], [-1.585, 8.256, 8.156], [1.584, 2.753, 8.166], [0.019, 5.507, 9.943], [-1.524, 2.771, 10.015], [-3.139, 5.527, 10.032], [-1.564, 8.231, 10.138], [1.569, 2.759, 10.161], [-3.165, 3.646, 10.542], [3.192, 3.711, 10.661], [-4.726, 6.384, 10.718], [-1.535, 6.368, 10.745], [-0.025, 3.752, 10.788], [-3.165, 3.639, 12.001], [3.258, 3.622, 12.156], [-1.324, 5.983, 12.228], [1.614, 0.958, 12.253], [-0.292, 4.194, 12.261], [-2.001, 4.453, 12.879], [0.341, 5.809, 12.89], [0.01, 1.046, 12.954], [2.331, 2.377, 12.957], [-1.047, 2.746, 13.872], [1.351, 4.132, 13.876], [-3.014, 6.193, 13.869], [-5.418, 4.816, 13.858], [-2.013, 4.451, 14.664], [0.36, 5.826, 14.667], [2.36, 2.362, 14.696], [0.001, 1.003, 14.694], [-2.265, 7.648, 15.198], [-2.671, 2.814, 15.204], [-0.284, 4.203, 15.222], [-4.663, 6.276, 15.24], [3.13, 3.826, 16.141], [-3.641, 4.501, 16.109], [0.736, 2.449, 16.153], [-1.258, 5.9, 16.149], [-2.278, 7.658, 17.047], [-2.676, 2.833, 17.042], [-4.666, 6.274, 17.057], [-0.284, 4.213, 17.055], [-0.034, 1.012, 17.585], [-2.029, 4.464, 17.574], [2.363, 2.389, 17.585], [0.373, 5.85, 17.575], [-5.451, 4.844, 18.497], [-1.048, 2.784, 18.49], [-3.05, 6.23, 18.508], [1.343, 4.165, 18.492], [-0.037, 1.01, 19.409], [-2.014, 4.467, 19.397], [2.352, 2.389, 19.405], [0.373, 5.853, 19.401], [-2.273, 7.643, 19.943], [-2.657, 2.815, 19.937], [-4.67, 6.268, 19.948], [-0.273, 4.206, 19.932], [3.128, 3.793, 20.848], [-3.619, 4.51, 20.826], [0.739, 2.431, 20.845], [-1.237, 5.896, 20.858], [-2.287, 7.636, 21.774], [-2.662, 2.824, 21.744], [-4.653, 6.268, 21.764], [-0.275, 4.208, 21.75], [-0.027, 1.003, 22.28], [-2.032, 4.463, 22.301], [2.357, 2.362, 22.322], [0.4, 5.843, 22.289]]}}, {"contact_face": "(001)", "contact_strains_percent": [3.0, -3.7], "area_angstrom2": 26.4, "formula": "B24Ga24N26Ru12", "electron_barrier_eV": 0.18, "hole_barrier_eV": 2.98, "interface_energy_J_per_m2": 2.22, "rough_electron_barrier_at_the_opposite_face_eV": 0.97, "depth_of_the_deepest_atom_whose_bonding_differs_from_the_bulks_angstrom": 5.1, "k_mesh": [6, 6, 1], "largest_force_eV_per_angstrom": 0.106, "relaxation_settled": true, "thickest_mixed_layer_angstrom": 0.1, "contact_atoms": 36, "contact_atoms_over_3.6_angstrom_from_the_semiconductors": 22, "structure_from_the_learned_potential": {"lattice_angstrom": [[4.783, 2.761, 0.0], [-4.783, 2.761, 0.0], [-1.282, 1.001, 34.831]], "species": ["B", "B", "B", "B", "Ru", "Ru", "Ru", "Ru", "B", "B", "B", "B", "N", "N", "B", "N", "Ga", "Ga", "N", "Ga", "N", "Ga", "Ga", "Ga", "N", "N", "N", "Ga", "Ga", "Ga", "N", "N", "N", "Ga", "Ga", "Ga", "N", "N", "N", "Ga", "Ga", "Ga", "N", "N", "N", "Ga", "Ga", "Ga", "N", "N", "N", "Ga", "Ga", "Ga", "N", "N", "N", "Ga", "Ga", "Ga", "N", "N", "N", "B", "B", "B", "Ru", "Ru", "Ru", "Ru", "B", "B", "B", "B", "B", "B", "B", "B", "Ru", "Ru", "Ru", "Ru", "B", "B", "B", "B"], "cartesian_positions_angstrom": [[0.422, 1.193, -14.385], [1.351, 2.796, -14.383], [-1.962, 2.571, -14.344], [-1.051, 4.155, -14.345], [-1.508, 0.598, -13.563], [-3.903, 1.991, -13.596], [0.883, 1.993, -12.375], [-1.509, 3.338, -12.277], [-3.472, 2.992, -11.46], [2.726, 2.44, -11.413], [-0.889, 1.424, -11.452], [0.375, 3.796, -11.373], [-1.59, 0.626, -10.397], [-3.776, 1.974, -10.488], [-2.281, 2.023, -10.254], [-1.838, 2.562, -8.917], [1.548, 0.673, -7.939], [3.109, 3.4, -8.348], [1.486, 2.592, -7.597], [-0.378, 3.353, -7.741], [-0.119, 5.354, -7.516], [-1.571, 2.778, -5.598], [-0.033, -0.009, -5.484], [1.596, 2.746, -5.512], [-3.203, 3.672, -4.896], [3.171, 3.685, -4.898], [0.03, 3.688, -4.85], [-3.188, 3.682, -2.917], [3.188, 3.682, -2.917], [0.0, 3.682, -2.917], [-1.594, 2.761, -2.277], [0.0, 0.0, -2.277], [1.594, 2.761, -2.277], [-1.594, 2.761, -0.32], [0.0, 0.0, -0.32], [1.594, 2.761, -0.32], [-3.188, 3.682, 0.32], [3.188, 3.682, 0.32], [0.0, 3.682, 0.32], [-3.188, 3.682, 2.277], [3.188, 3.682, 2.277], [0.0, 3.682, 2.277], [-1.594, 2.761, 2.917], [0.0, 0.0, 2.917], [1.594, 2.761, 2.917], [-1.593, 2.761, 4.853], [-0.002, 0.006, 4.859], [1.599, 2.767, 4.854], [-3.185, 3.686, 5.509], [3.186, 3.686, 5.534], [0.0, 3.681, 5.509], [0.002, 3.677, 7.431], [-3.179, 3.69, 7.431], [-1.602, 0.931, 7.472], [-4.766, 2.756, 8.087], [1.577, 2.752, 8.138], [-1.591, 2.788, 8.14], [-4.765, 2.758, 9.993], [1.544, 2.747, 10.074], [-1.602, 2.821, 10.077], [-1.591, 0.924, 10.521], [0.0, 3.7, 10.787], [1.583, 0.921, 10.789], [3.208, 3.676, 11.942], [0.236, 4.085, 12.2], [-3.417, 3.286, 12.203], [1.978, 4.385, 13.364], [4.413, 2.976, 13.377], [1.969, 1.57, 14.487], [-0.379, 3.025, 14.485], [1.545, 3.557, 15.303], [-2.311, 2.403, 15.305], [0.047, 1.044, 15.31], [-0.884, 4.956, 15.31], [-0.862, 2.193, 16.412], [-3.259, 3.561, 16.414], [2.449, 2.406, 16.415], [0.067, 3.8, 16.409], [4.379, 2.992, 17.285], [1.99, 4.371, 17.283], [1.994, 1.602, 18.497], [-0.393, 2.991, 18.483], [0.072, 1.037, 19.335], [-2.326, 2.415, 19.339], [-0.871, 4.942, 19.332], [1.532, 3.555, 19.337]]}, "structure_relaxed_in_r2scan": {"lattice_angstrom": [[4.783, 2.761, 0.0], [-4.783, 2.761, 0.0], [-1.269, 0.924, 34.882]], "species": ["B", "B", "B", "B", "Ru", "Ru", "Ru", "Ru", "B", "B", "B", "B", "N", "N", "B", "N", "Ga", "Ga", "N", "Ga", "N", "Ga", "Ga", "Ga", "N", "N", "N", "Ga", "Ga", "Ga", "N", "N", "N", "Ga", "Ga", "Ga", "N", "N", "N", "Ga", "Ga", "Ga", "N", "N", "N", "Ga", "Ga", "Ga", "N", "N", "N", "Ga", "Ga", "Ga", "N", "N", "N", "Ga", "Ga", "Ga", "N", "N", "N", "B", "B", "B", "Ru", "Ru", "Ru", "Ru", "B", "B", "B", "B", "B", "B", "B", "B", "Ru", "Ru", "Ru", "Ru", "B", "B", "B", "B"], "cartesian_positions_angstrom": [[0.405, 1.272, -14.368], [1.334, 2.886, -14.365], [-1.984, 2.647, -14.317], [-1.068, 4.235, -14.317], [-1.519, 0.682, -13.518], [-3.92, 2.076, -13.541], [0.862, 2.099, -12.365], [-1.542, 3.407, -12.24], [-3.52, 3.091, -11.406], [2.676, 2.497, -11.371], [-0.853, 1.519, -11.372], [0.361, 3.901, -11.34], [-1.606, 0.69, -10.365], [-3.809, 2.076, -10.404], [-2.292, 2.11, -10.262], [-1.887, 2.605, -8.869], [1.396, 0.71, -8.088], [3.041, 3.416, -8.367], [1.432, 2.6, -7.6], [-0.423, 3.379, -7.747], [-0.189, 5.371, -7.498], [-1.56, 2.78, -5.596], [-0.042, -0.008, -5.491], [1.584, 2.74, -5.528], [-3.203, 3.67, -4.891], [3.162, 3.684, -4.886], [0.039, 3.695, -4.826], [-3.188, 3.682, -2.917], [3.188, 3.682, -2.917], [0.0, 3.682, -2.917], [-1.594, 2.761, -2.277], [0.0, 0.0, -2.277], [1.594, 2.761, -2.277], [-1.594, 2.761, -0.32], [0.0, 0.0, -0.32], [1.594, 2.761, -0.32], [-3.188, 3.682, 0.32], [3.188, 3.682, 0.32], [0.0, 3.682, 0.32], [-3.188, 3.682, 2.277], [3.188, 3.682, 2.277], [0.0, 3.682, 2.277], [-1.594, 2.761, 2.917], [0.0, 0.0, 2.917], [1.594, 2.761, 2.917], [-1.594, 2.758, 4.864], [-0.003, 0.002, 4.872], [1.598, 2.763, 4.864], [-3.184, 3.683, 5.501], [3.184, 3.684, 5.525], [0.001, 3.678, 5.501], [0.002, 3.669, 7.444], [-3.176, 3.686, 7.444], [-1.608, 0.929, 7.486], [-4.77, 2.754, 8.048], [1.579, 2.747, 8.125], [-1.589, 2.782, 8.125], [-4.785, 2.763, 9.973], [1.537, 2.74, 10.096], [-1.604, 2.822, 10.095], [-1.6, 0.924, 10.505], [0.003, 3.72, 10.76], [1.563, 0.899, 10.76], [3.194, 3.679, 11.954], [0.284, 4.194, 12.168], [-3.488, 3.177, 12.168], [1.986, 4.376, 13.403], [4.385, 2.99, 13.412], [1.952, 1.549, 14.565], [-0.368, 3.061, 14.56], [1.567, 3.576, 15.382], [-2.313, 2.378, 15.382], [0.017, 1.034, 15.384], [-0.886, 4.992, 15.386], [-0.858, 2.207, 16.483], [-3.269, 3.555, 16.489], [2.441, 2.402, 16.49], [0.072, 3.816, 16.483], [4.374, 2.998, 17.379], [1.991, 4.374, 17.379], [1.984, 1.602, 18.57], [-0.397, 3.001, 18.551], [0.066, 1.046, 19.419], [-2.325, 2.421, 19.421], [-0.876, 4.946, 19.416], [1.526, 3.558, 19.422]]}}], "notes_on_the_results": {"notes": ["at electron barriers under 0.29 eV the Fermi level is inside r²SCAN's own conduction band, whose electrons may hold the barrier up", "the search could add or remove atoms at the chemical potentials given, as if from a reservoir, and the interface energy includes what that gained; had the two crystals been their only source, with pure elements left over, the same cells would give 2.43 J/m², or less if those elements reacted in turn"]}, "run_times": ["structure search with the learned potential PET-MAD, 3 runs (86 to 166 atoms): 483 to 1,161 s each on 16 vCPUs (AMD EPYC).", "r²SCAN relaxation in our DFT code, 2 runs (86 to 166 atoms): 391 to 424 s each on 16 vCPUs (AMD EPYC, Intel Xeon).", "r²SCAN single point in our DFT code (166 atoms): 676 s on 16 vCPUs (AMD EPYC).", "r²SCAN single point in our DFT code (86 atoms): 75 s on 16 vCPUs (AMD EPYC)."]}